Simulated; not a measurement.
{"series": "A molecule breaks one of a surface atom's bonds (the proton's relay: none; the surface: Ge(111), with one H on each top Ge atom; the site: 1; the bond: to *Ge (a back bond); the atom's end groups: H₂F; the atom's bonds to the solid: 1; the added atom: Ge)", "what_changes": "the etchant", "about": "These values are gathered from the members' own records, and the series may have further members that aren't given here. A pair of members is compared in the methods that have both. The methods disagree on it if two put it in opposite orders, each by more than any stated margin, and it's otherwise too close to tell if one is within that margin. Signs are counted likewise. A percentage is null where the mean size is within the margin. Agreement between methods doesn't show that they're right.", "quantities": [{"quantity": "the barrier from the lowest earlier minimum on the surface to the saddle, in eV", "methods_and_checks": ["Plane-wave PAW DFT on slabs in VASP 6.6.1, with no zero-point terms. A learned potential proposed the structures, r²SCAN+rVV10 converged them, and any other method is a single point on those. Where 17 saddles from the same search were set against experiments, mostly for small molecules on silicon and metals, r²SCAN+rVV10's energy from the gas was off by 0.38 eV on average (70% of their mean size), and too low in 16. Against seven measured activation energies of eliminations from silanes, halodisilanes and germanes in the gas, r²SCAN+rVV10 with zero-point terms was off by 0.18 eV on average (8%), and missed our mark on the changes between like reactions (0.28 eV off, or about 100% of their mean size). On those molecules ωB97M-V (7%) and CCSD(T) (5%) met our marks. The highest step of one atom's removal didn't predict the measured activation energies of eight whole etches of Si and SiO₂, and missed our mark. Three of those, all by halogens or their atoms, had a stage for which no path to a stable product was found, and the other five were off by 0.8 eV on average (about 80%). These checks, and any counts of repeated searches, are from calculations in our DFT code, another code. The quickest 26 of 28 steps that were searched afresh in both codes had the same sort of outcome, though in one a search found only a part of the path. Their r²SCAN+rVV10 barriers and other energies differed by a mean 0.018 eV (under 2%), and by at most 0.05 eV but for two reaction energies (0.13 and 0.28 eV), whose searches probably found different products. The other 2 weren't compared. RPBE has no dispersion term, so can put a state that dispersion binds, as it does a large adsorbed molecule, far too high. The methods' agreement is therefore also counted without it. A value “on a cluster” is a hybrid's on the slab, corrected to the named method on a cluster that is cut from it, and so isn't independent of that hybrid's."], "members": [{"member": "HCl", "r²SCAN+rVV10": 1.36, "CCSD(T) on a cluster": 1.77, "HSE06-D3(BJ)": 1.53, "rev-vdW-DF2": 1.31, "RPBE": 1.6, "ωB97M-V on a cluster": 1.68}, {"member": "HF", "r²SCAN+rVV10": 1.73, "CCSD(T) on a cluster": 2.13, "HSE06-D3(BJ)": 1.93, "rev-vdW-DF2": 1.64, "RPBE": 1.77, "ωB97M-V on a cluster": 1.98}, {"member": "H₂O", "r²SCAN+rVV10": 1.59, "CCSD(T) on a cluster": 1.75, "HSE06-D3(BJ)": 1.61, "rev-vdW-DF2": 1.48, "RPBE": 1.41, "ωB97M-V on a cluster": 1.73}], "agreement": {"margin": 0.03, "all methods but CCSD(T) on a cluster and RPBE and ωB97M-V on a cluster": {"on_each_member's_sign": {"agree": 3, "disagree": 0}, "on_each_pair's_order": {"agree": 3, "disagree": 0}}, "all methods": {"on_each_member's_sign": {"agree": 3, "disagree": 0}, "on_each_pair's_order": {"agree": 2, "disagree": 1}}, "HSE06-D3(BJ) against r²SCAN+rVV10": {"on_each_member's_sign": {"agree": 3, "disagree": 0}, "on_each_pair's_order": {"agree": 3, "disagree": 0}, "mean_difference": 0.13, "mean_absolute_difference_as_percent_of_the_mean_size": 8.3, "mean_absolute_difference_in_changes_between_members_as_percent_of_their_mean_size": 48.6}, "rev-vdW-DF2 against r²SCAN+rVV10": {"on_each_member's_sign": {"agree": 3, "disagree": 0}, "on_each_pair's_order": {"agree": 3, "disagree": 0}, "mean_difference": -0.0833, "mean_absolute_difference_as_percent_of_the_mean_size": 5.3, "mean_absolute_difference_in_changes_between_members_as_percent_of_their_mean_size": 16.2}, "CCSD(T) on a cluster against r²SCAN+rVV10": {"on_each_member's_sign": {"agree": 3, "disagree": 0}, "on_each_pair's_order": {"agree": 2, "disagree": 0, "too_close_to_tell": 1}, "mean_difference": 0.323, "mean_absolute_difference_as_percent_of_the_mean_size": 20.7, "mean_absolute_difference_in_changes_between_members_as_percent_of_their_mean_size": 67.6}, "RPBE against r²SCAN+rVV10": {"on_each_member's_sign": {"agree": 3, "disagree": 0}, "on_each_pair's_order": {"agree": 2, "disagree": 1}, "mean_difference": 0.0333, "mean_absolute_difference_as_percent_of_the_mean_size": 9.8, "mean_absolute_difference_in_changes_between_members_as_percent_of_their_mean_size": 113.5}, "ωB97M-V on a cluster against r²SCAN+rVV10": {"on_each_member's_sign": {"agree": 3, "disagree": 0}, "on_each_pair's_order": {"agree": 3, "disagree": 0}, "mean_difference": 0.237, "mean_absolute_difference_as_percent_of_the_mean_size": 15.2, "mean_absolute_difference_in_changes_between_members_as_percent_of_their_mean_size": 48.6}}}, {"quantity": "the largest rise on the whole way from the reactants to the products, any desorption included, in eV", "methods_and_checks": ["Plane-wave PAW DFT on slabs in VASP 6.6.1, with no zero-point terms. A learned potential proposed the structures, r²SCAN+rVV10 converged them, and any other method is a single point on those. Where 17 saddles from the same search were set against experiments, mostly for small molecules on silicon and metals, r²SCAN+rVV10's energy from the gas was off by 0.38 eV on average (70% of their mean size), and too low in 16. Against seven measured activation energies of eliminations from silanes, halodisilanes and germanes in the gas, r²SCAN+rVV10 with zero-point terms was off by 0.18 eV on average (8%), and missed our mark on the changes between like reactions (0.28 eV off, or about 100% of their mean size). On those molecules ωB97M-V (7%) and CCSD(T) (5%) met our marks. The highest step of one atom's removal didn't predict the measured activation energies of eight whole etches of Si and SiO₂, and missed our mark. Three of those, all by halogens or their atoms, had a stage for which no path to a stable product was found, and the other five were off by 0.8 eV on average (about 80%). These checks, and any counts of repeated searches, are from calculations in our DFT code, another code. The quickest 26 of 28 steps that were searched afresh in both codes had the same sort of outcome, though in one a search found only a part of the path. Their r²SCAN+rVV10 barriers and other energies differed by a mean 0.018 eV (under 2%), and by at most 0.05 eV but for two reaction energies (0.13 and 0.28 eV), whose searches probably found different products. The other 2 weren't compared. RPBE has no dispersion term, so can put a state that dispersion binds, as it does a large adsorbed molecule, far too high. The methods' agreement is therefore also counted without it. A value “on a cluster” is a hybrid's on the slab, corrected to the named method on a cluster that is cut from it, and so isn't independent of that hybrid's."], "members": [{"member": "HCl", "r²SCAN+rVV10": 1.36, "CCSD(T) on a cluster": 1.77, "HSE06-D3(BJ)": 1.53, "rev-vdW-DF2": 1.31, "RPBE": 1.6, "ωB97M-V on a cluster": 1.68}, {"member": "HF", "r²SCAN+rVV10": 1.73, "CCSD(T) on a cluster": 2.13, "HSE06-D3(BJ)": 1.93, "rev-vdW-DF2": 1.64, "RPBE": 1.77, "ωB97M-V on a cluster": 1.98}, {"member": "H₂O", "r²SCAN+rVV10": 1.59, "CCSD(T) on a cluster": 1.75, "HSE06-D3(BJ)": 1.61, "rev-vdW-DF2": 1.48, "RPBE": 1.47, "ωB97M-V on a cluster": 1.73}], "agreement": {"margin": 0.03, "all methods but CCSD(T) on a cluster and RPBE and ωB97M-V on a cluster": {"on_each_member's_sign": {"agree": 3, "disagree": 0}, "on_each_pair's_order": {"agree": 3, "disagree": 0}}, "all methods": {"on_each_member's_sign": {"agree": 3, "disagree": 0}, "on_each_pair's_order": {"agree": 2, "disagree": 1}}, "HSE06-D3(BJ) against r²SCAN+rVV10": {"on_each_member's_sign": {"agree": 3, "disagree": 0}, "on_each_pair's_order": {"agree": 3, "disagree": 0}, "mean_difference": 0.13, "mean_absolute_difference_as_percent_of_the_mean_size": 8.3, "mean_absolute_difference_in_changes_between_members_as_percent_of_their_mean_size": 48.6}, "rev-vdW-DF2 against r²SCAN+rVV10": {"on_each_member's_sign": {"agree": 3, "disagree": 0}, "on_each_pair's_order": {"agree": 3, "disagree": 0}, "mean_difference": -0.0833, "mean_absolute_difference_as_percent_of_the_mean_size": 5.3, "mean_absolute_difference_in_changes_between_members_as_percent_of_their_mean_size": 16.2}, "CCSD(T) on a cluster against r²SCAN+rVV10": {"on_each_member's_sign": {"agree": 3, "disagree": 0}, "on_each_pair's_order": {"agree": 2, "disagree": 0, "too_close_to_tell": 1}, "mean_difference": 0.323, "mean_absolute_difference_as_percent_of_the_mean_size": 20.7, "mean_absolute_difference_in_changes_between_members_as_percent_of_their_mean_size": 67.6}, "RPBE against r²SCAN+rVV10": {"on_each_member's_sign": {"agree": 3, "disagree": 0}, "on_each_pair's_order": {"agree": 2, "disagree": 1}, "mean_difference": 0.0533, "mean_absolute_difference_as_percent_of_the_mean_size": 8.5, "mean_absolute_difference_in_changes_between_members_as_percent_of_their_mean_size": 97.3}, "ωB97M-V on a cluster against r²SCAN+rVV10": {"on_each_member's_sign": {"agree": 3, "disagree": 0}, "on_each_pair's_order": {"agree": 3, "disagree": 0}, "mean_difference": 0.237, "mean_absolute_difference_as_percent_of_the_mean_size": 15.2, "mean_absolute_difference_in_changes_between_members_as_percent_of_their_mean_size": 48.6}}}, {"quantity": "the saddle's energy from the gas, in eV", "methods_and_checks": ["Plane-wave PAW DFT on slabs in VASP 6.6.1, with no zero-point terms. A learned potential proposed the structures, r²SCAN+rVV10 converged them, and any other method is a single point on those. Where 17 saddles from the same search were set against experiments, mostly for small molecules on silicon and metals, r²SCAN+rVV10's energy from the gas was off by 0.38 eV on average (70% of their mean size), and too low in 16. Against seven measured activation energies of eliminations from silanes, halodisilanes and germanes in the gas, r²SCAN+rVV10 with zero-point terms was off by 0.18 eV on average (8%), and missed our mark on the changes between like reactions (0.28 eV off, or about 100% of their mean size). On those molecules ωB97M-V (7%) and CCSD(T) (5%) met our marks. The highest step of one atom's removal didn't predict the measured activation energies of eight whole etches of Si and SiO₂, and missed our mark. Three of those, all by halogens or their atoms, had a stage for which no path to a stable product was found, and the other five were off by 0.8 eV on average (about 80%). These checks, and any counts of repeated searches, are from calculations in our DFT code, another code. The quickest 26 of 28 steps that were searched afresh in both codes had the same sort of outcome, though in one a search found only a part of the path. Their r²SCAN+rVV10 barriers and other energies differed by a mean 0.018 eV (under 2%), and by at most 0.05 eV but for two reaction energies (0.13 and 0.28 eV), whose searches probably found different products. The other 2 weren't compared. RPBE has no dispersion term, so can put a state that dispersion binds, as it does a large adsorbed molecule, far too high. The methods' agreement is therefore also counted without it. A value “on a cluster” is a hybrid's on the slab, corrected to the named method on a cluster that is cut from it, and so isn't independent of that hybrid's."], "members": [{"member": "HCl", "r²SCAN+rVV10": 1.05, "CCSD(T) on a cluster": 1.47, "HSE06-D3(BJ)": 1.18, "rev-vdW-DF2": 1.0, "RPBE": 1.54, "ωB97M-V on a cluster": 1.37}, {"member": "HF", "r²SCAN+rVV10": 1.29, "CCSD(T) on a cluster": 1.78, "HSE06-D3(BJ)": 1.55, "rev-vdW-DF2": 1.26, "RPBE": 1.63, "ωB97M-V on a cluster": 1.61}, {"member": "H₂O", "r²SCAN+rVV10": 1.24, "CCSD(T) on a cluster": 1.48, "HSE06-D3(BJ)": 1.32, "rev-vdW-DF2": 1.16, "RPBE": 1.47, "ωB97M-V on a cluster": 1.4}], "agreement": {"margin": 0.03, "all methods but CCSD(T) on a cluster and RPBE and ωB97M-V on a cluster": {"on_each_member's_sign": {"agree": 3, "disagree": 0}, "on_each_pair's_order": {"agree": 3, "disagree": 0}}, "all methods": {"on_each_member's_sign": {"agree": 3, "disagree": 0}, "on_each_pair's_order": {"agree": 2, "disagree": 1}}, "HSE06-D3(BJ) against r²SCAN+rVV10": {"on_each_member's_sign": {"agree": 3, "disagree": 0}, "on_each_pair's_order": {"agree": 3, "disagree": 0}, "mean_difference": 0.157, "mean_absolute_difference_as_percent_of_the_mean_size": 13.1, "mean_absolute_difference_in_changes_between_members_as_percent_of_their_mean_size": 75.0}, "rev-vdW-DF2 against r²SCAN+rVV10": {"on_each_member's_sign": {"agree": 3, "disagree": 0}, "on_each_pair's_order": {"agree": 3, "disagree": 0}, "mean_difference": -0.0533, "mean_absolute_difference_as_percent_of_the_mean_size": 4.5, "mean_absolute_difference_in_changes_between_members_as_percent_of_their_mean_size": 20.8}, "CCSD(T) on a cluster against r²SCAN+rVV10": {"on_each_member's_sign": {"agree": 3, "disagree": 0}, "on_each_pair's_order": {"agree": 2, "disagree": 0, "too_close_to_tell": 1}, "mean_difference": 0.383, "mean_absolute_difference_as_percent_of_the_mean_size": 32.1, "mean_absolute_difference_in_changes_between_members_as_percent_of_their_mean_size": 104.2}, "RPBE against r²SCAN+rVV10": {"on_each_member's_sign": {"agree": 3, "disagree": 0}, "on_each_pair's_order": {"agree": 2, "disagree": 1}, "mean_difference": 0.353, "mean_absolute_difference_as_percent_of_the_mean_size": 29.6, "mean_absolute_difference_in_changes_between_members_as_percent_of_their_mean_size": 108.3}, "ωB97M-V on a cluster against r²SCAN+rVV10": {"on_each_member's_sign": {"agree": 3, "disagree": 0}, "on_each_pair's_order": {"agree": 2, "disagree": 0, "too_close_to_tell": 1}, "mean_difference": 0.267, "mean_absolute_difference_as_percent_of_the_mean_size": 22.3, "mean_absolute_difference_in_changes_between_members_as_percent_of_their_mean_size": 66.7}}}, {"quantity": "the adsorption energy, in eV", "methods_and_checks": ["Plane-wave PAW DFT on slabs in VASP 6.6.1, with no zero-point terms. A learned potential proposed the structures, r²SCAN+rVV10 converged them, and any other method is a single point on those. Where 17 saddles from the same search were set against experiments, mostly for small molecules on silicon and metals, r²SCAN+rVV10's energy from the gas was off by 0.38 eV on average (70% of their mean size), and too low in 16. Against seven measured activation energies of eliminations from silanes, halodisilanes and germanes in the gas, r²SCAN+rVV10 with zero-point terms was off by 0.18 eV on average (8%), and missed our mark on the changes between like reactions (0.28 eV off, or about 100% of their mean size). On those molecules ωB97M-V (7%) and CCSD(T) (5%) met our marks. The highest step of one atom's removal didn't predict the measured activation energies of eight whole etches of Si and SiO₂, and missed our mark. Three of those, all by halogens or their atoms, had a stage for which no path to a stable product was found, and the other five were off by 0.8 eV on average (about 80%). These checks, and any counts of repeated searches, are from calculations in our DFT code, another code. The quickest 26 of 28 steps that were searched afresh in both codes had the same sort of outcome, though in one a search found only a part of the path. Their r²SCAN+rVV10 barriers and other energies differed by a mean 0.018 eV (under 2%), and by at most 0.05 eV but for two reaction energies (0.13 and 0.28 eV), whose searches probably found different products. The other 2 weren't compared. RPBE has no dispersion term, so can put a state that dispersion binds, as it does a large adsorbed molecule, far too high. The methods' agreement is therefore also counted without it. A value “on a cluster” is a hybrid's on the slab, corrected to the named method on a cluster that is cut from it, and so isn't independent of that hybrid's."], "members": [{"member": "HCl", "r²SCAN+rVV10": -0.32, "CCSD(T) on a cluster": -0.3, "HSE06-D3(BJ)": -0.35, "rev-vdW-DF2": -0.31, "RPBE": -0.06, "ωB97M-V on a cluster": -0.31}, {"member": "HF", "r²SCAN+rVV10": -0.44, "CCSD(T) on a cluster": -0.35, "HSE06-D3(BJ)": -0.38, "rev-vdW-DF2": -0.39, "RPBE": -0.14, "ωB97M-V on a cluster": -0.37}, {"member": "H₂O", "r²SCAN+rVV10": -0.36, "CCSD(T) on a cluster": -0.27, "HSE06-D3(BJ)": -0.29, "rev-vdW-DF2": -0.32, "RPBE": 0.06, "ωB97M-V on a cluster": -0.33}], "agreement": {"margin": 0.03, "all methods but CCSD(T) on a cluster and RPBE and ωB97M-V on a cluster": {"on_each_member's_sign": {"agree": 3, "disagree": 0}, "on_each_pair's_order": {"agree": 1, "disagree": 1, "too_close_to_tell": 1}}, "all methods": {"on_each_member's_sign": {"agree": 2, "disagree": 1}, "on_each_pair's_order": {"agree": 1, "disagree": 1, "too_close_to_tell": 1}}, "HSE06-D3(BJ) against r²SCAN+rVV10": {"on_each_member's_sign": {"agree": 3, "disagree": 0}, "on_each_pair's_order": {"agree": 1, "disagree": 1, "too_close_to_tell": 1}, "mean_difference": 0.0333, "mean_absolute_difference_as_percent_of_the_mean_size": 14.3, "mean_absolute_difference_in_changes_between_members_as_percent_of_their_mean_size": 83.3}, "rev-vdW-DF2 against r²SCAN+rVV10": {"on_each_member's_sign": {"agree": 3, "disagree": 0}, "on_each_pair's_order": {"agree": 2, "disagree": 0, "too_close_to_tell": 1}, "mean_difference": 0.0333, "mean_absolute_difference_as_percent_of_the_mean_size": 8.9, "mean_absolute_difference_in_changes_between_members_as_percent_of_their_mean_size": 33.3}, "CCSD(T) on a cluster against r²SCAN+rVV10": {"on_each_member's_sign": {"agree": 3, "disagree": 0}, "on_each_pair's_order": {"agree": 2, "disagree": 0, "too_close_to_tell": 1}, "mean_difference": 0.0667, "mean_absolute_difference_as_percent_of_the_mean_size": 17.9, "mean_absolute_difference_in_changes_between_members_as_percent_of_their_mean_size": 58.3}, "RPBE against r²SCAN+rVV10": {"on_each_member's_sign": {"agree": 2, "disagree": 1}, "on_each_pair's_order": {"agree": 2, "disagree": 1}, "mean_difference": 0.327, "mean_absolute_difference_as_percent_of_the_mean_size": 87.5, "mean_absolute_difference_in_changes_between_members_as_percent_of_their_mean_size": 133.3}, "ωB97M-V on a cluster against r²SCAN+rVV10": {"on_each_member's_sign": {"agree": 3, "disagree": 0}, "on_each_pair's_order": {"agree": 2, "disagree": 0, "too_close_to_tell": 1}, "mean_difference": 0.0367, "mean_absolute_difference_as_percent_of_the_mean_size": 9.8, "mean_absolute_difference_in_changes_between_members_as_percent_of_their_mean_size": 50.0}}}, {"quantity": "the reaction energy, in eV", "methods_and_checks": ["Plane-wave PAW DFT on slabs in VASP 6.6.1, with no zero-point terms. A learned potential proposed the structures, r²SCAN+rVV10 converged them, and any other method is a single point on those. Where 17 saddles from the same search were set against experiments, mostly for small molecules on silicon and metals, r²SCAN+rVV10's energy from the gas was off by 0.38 eV on average (70% of their mean size), and too low in 16. Against seven measured activation energies of eliminations from silanes, halodisilanes and germanes in the gas, r²SCAN+rVV10 with zero-point terms was off by 0.18 eV on average (8%), and missed our mark on the changes between like reactions (0.28 eV off, or about 100% of their mean size). On those molecules ωB97M-V (7%) and CCSD(T) (5%) met our marks. The highest step of one atom's removal didn't predict the measured activation energies of eight whole etches of Si and SiO₂, and missed our mark. Three of those, all by halogens or their atoms, had a stage for which no path to a stable product was found, and the other five were off by 0.8 eV on average (about 80%). These checks, and any counts of repeated searches, are from calculations in our DFT code, another code. The quickest 26 of 28 steps that were searched afresh in both codes had the same sort of outcome, though in one a search found only a part of the path. Their r²SCAN+rVV10 barriers and other energies differed by a mean 0.018 eV (under 2%), and by at most 0.05 eV but for two reaction energies (0.13 and 0.28 eV), whose searches probably found different products. The other 2 weren't compared. RPBE has no dispersion term, so can put a state that dispersion binds, as it does a large adsorbed molecule, far too high. The methods' agreement is therefore also counted without it. A value “on a cluster” is a hybrid's on the slab, corrected to the named method on a cluster that is cut from it, and so isn't independent of that hybrid's."], "members": [{"member": "HCl", "r²SCAN+rVV10": -0.14, "CCSD(T) on a cluster": -0.05, "HSE06-D3(BJ)": 0.0, "rev-vdW-DF2": -0.09, "RPBE": -0.34, "ωB97M-V on a cluster": -0.09}, {"member": "HF", "r²SCAN+rVV10": -0.04, "CCSD(T) on a cluster": 0.03, "HSE06-D3(BJ)": 0.15, "rev-vdW-DF2": 0.0, "RPBE": -0.27, "ωB97M-V on a cluster": 0.0}, {"member": "H₂O", "r²SCAN+rVV10": 0.27, "CCSD(T) on a cluster": 0.31, "HSE06-D3(BJ)": 0.44, "rev-vdW-DF2": 0.31, "RPBE": 0.07, "ωB97M-V on a cluster": 0.31}], "agreement": {"margin": 0.03, "all methods but CCSD(T) on a cluster and RPBE and ωB97M-V on a cluster": {"on_each_member's_sign": {"agree": 1, "disagree": 1, "too_close_to_tell": 1}, "on_each_pair's_order": {"agree": 3, "disagree": 0}}, "all methods": {"on_each_member's_sign": {"agree": 1, "disagree": 1, "too_close_to_tell": 1}, "on_each_pair's_order": {"agree": 3, "disagree": 0}}, "HSE06-D3(BJ) against r²SCAN+rVV10": {"on_each_member's_sign": {"agree": 1, "disagree": 1, "too_close_to_tell": 1}, "on_each_pair's_order": {"agree": 3, "disagree": 0}, "mean_difference": 0.167, "mean_absolute_difference_as_percent_of_the_mean_size": 111.1, "mean_absolute_difference_in_changes_between_members_as_percent_of_their_mean_size": 12.2}, "rev-vdW-DF2 against r²SCAN+rVV10": {"on_each_member's_sign": {"agree": 2, "disagree": 0, "too_close_to_tell": 1}, "on_each_pair's_order": {"agree": 3, "disagree": 0}, "mean_difference": 0.0433, "mean_absolute_difference_as_percent_of_the_mean_size": 28.9, "mean_absolute_difference_in_changes_between_members_as_percent_of_their_mean_size": 2.4}, "CCSD(T) on a cluster against r²SCAN+rVV10": {"on_each_member's_sign": {"agree": 2, "disagree": 0, "too_close_to_tell": 1}, "on_each_pair's_order": {"agree": 3, "disagree": 0}, "mean_difference": 0.0667, "mean_absolute_difference_as_percent_of_the_mean_size": 44.4, "mean_absolute_difference_in_changes_between_members_as_percent_of_their_mean_size": 12.2}, "RPBE against r²SCAN+rVV10": {"on_each_member's_sign": {"agree": 3, "disagree": 0}, "on_each_pair's_order": {"agree": 3, "disagree": 0}, "mean_difference": -0.21, "mean_absolute_difference_as_percent_of_the_mean_size": 140.0, "mean_absolute_difference_in_changes_between_members_as_percent_of_their_mean_size": 7.3}, "ωB97M-V on a cluster against r²SCAN+rVV10": {"on_each_member's_sign": {"agree": 2, "disagree": 0, "too_close_to_tell": 1}, "on_each_pair's_order": {"agree": 3, "disagree": 0}, "mean_difference": 0.0433, "mean_absolute_difference_as_percent_of_the_mean_size": 28.9, "mean_absolute_difference_in_changes_between_members_as_percent_of_their_mean_size": 2.4}}}]}